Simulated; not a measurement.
{"formula": "ScRh3", "space_group": "Pm-3m", "property": "surface energy and work function", "of": {"face": "(1 0 0)", "terminations": ["ScRh, with 2 Rh at 1.95 Å beneath it as cut", "2 Rh, with ScRh at 1.95 Å beneath it as cut"]}, "method": {"name": "r²SCAN on a slab", "program": "dft", "known_error": "In our r²SCAN tests, work functions were 0.2 eV too low on average and up to 0.7 (37 faces of 16 crystals), and five elements' mean surface energies within 21% of measurement; compounds' are untested."}, "notes": ["The surface stress is rough: in our test on one face of a metal, it went from 0.8 to 1.9 N/m with the mesh and the thickness.", "The cut breaks 26.4 Rh–Rh (2.75 Å) and 26.4 Sc–Rh (2.75 Å) bonds per nm², for the two new faces together.", "The slab's two sides differ, so its energy and stress are their means, and any pair of numbers is in the order of the terminations.", "The slab is bare and stoichiometric. A learned potential (PET-OMat) chose its cut and starting positions, from which r²SCAN relaxed it, with its middle held. A reconstruction may have been missed, and no other thickness was tried."], "values": {"mean_surface_energy_J_per_m2": 2.37, "work_function_eV": [4.34, 4.85], "mean_tensile_surface_stress_averaged_over_directions_N_per_m": 2.6, "outer_atoms_move_out_from_slab_middle_A": [{"Sc": 0.01, "Rh": -0.08}, {"Rh": -0.09}]}, "structure": {"cell": {"a": 3.896}, "sites": [["Sc", "1a", 0, 0, 0], ["Rh", "3c", 0, 0.5, 0.5]], "relaxed_in": "r²SCAN", "starting_structure": "a measured one from the Crystallography Open Database", "slab": {"atoms": 16, "thickness_A": 15.6, "surface_cell": {"a": 3.9, "b": 3.9, "gamma": 90.0}}}, "ground_state": {"method": "r²SCAN", "program": "dft", "energy_above_hull_meV_per_atom": 0, "magnetic_order": "none"}, "run_times": {"this_property": ["The learned potential PET-OMat, first guess at the structure, which DFT may not use (4 atoms): 8 s on 4 vCPUs (Intel Xeon).", "The learned potential PET-OMat, screening and relaxations of candidate slabs, 3 runs (at most 112 atoms): from 28 s (1 face) to 68 s (8 faces) on 16 vCPUs (AMD EPYC), summing to 2.2 min.", "r²SCAN relaxation in a fixed cell, 4 runs (cell with vacuum): from 17 s (28 atoms, 49 k-points, 4 steps) to 58 s (48 atoms, 35 k-points, 5 steps) on 16 vCPUs (AMD EPYC), summing to 2.2 min.", "r²SCAN single point, 3 runs (cell with vacuum): from 18 s (28 atoms, 100 k-points) to 82 s (48 atoms, 70 k-points) on 16 vCPUs (AMD EPYC), summing to 2.3 min.", "r²SCAN single point, 5 runs: from 13 s (4 atoms, 3,332 k-points) to 48 s (8 atoms, 1,680 k-points) on 4 vCPUs (AMD EPYC), summing to 2.8 min.", "Together these used 2.0 vCPU-hours.", "These runs were for 4 cuts of its faces together."]}}